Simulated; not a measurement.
{"formula": "Fe3RhO", "space_group": "Pm-3m", "property": "magnetic ground state among collinear orders", "method": {"name": "r²SCAN", "program": "dft", "known_error": "On metals of V to Ni other than oxides and halides in our tests, it told rightly whether a magnet has a net moment or is an antiferromagnet in 82 of 96, made strong magnets' net moments 14% too large on average, and gave moments to 13 of 22 that have no magnetic order. Its competing phases and elements may have used any of our builds. Put on one zero, their energies agreed within 0.13 meV per atom in nine of ten, but about one magnetic run in fifty ended in another state."}, "notes": ["The moments are spins alone, and a site's is that within a sphere whose radius is about 0.4 of its atom's shortest bond.", "Moments that are too large can reverse the polarisation's sign, as they do in iron.", "In our tests r²SCAN made most magnetic metals' net moments too large, a few by over half. A weak moment can be several times too large, and even a large one may not be real."], "caution": "Some of these results are doubtful; see the notes after them.", "values": {"magnetic_order": "ferromagnetic", "kind_of_order_is_decided_in_this_method": true, "net_moment_μB_per_formula_unit": 9.61, "magnetisation_T": 1.92, "site_moments_μB": {"Fe": 2.83, "Rh": 0.9, "O": 0.09}, "spin_polarisation_at_fermi_level_percent": -75, "list_of_orders": [{"order": "parallel spins", "energy_meV_per_magnetic_atom": 0}, {"order": "spins opposed in 1/3 of the Fe–Fe pairs at 2.74 Å and 1/3 of the bridged Fe–Fe pairs at 3.88 Å", "energy_meV_per_magnetic_atom": 156}, {"order": "spins opposed in 1/4 of the Fe–Fe pairs at 2.74 Å and half of the bridged Fe–Fe pairs at 3.88 Å", "energy_meV_per_magnetic_atom": 157}, {"order": "spins opposed in half of the Fe–Fe pairs at 2.74 Å and all of the bridged Fe–Fe pairs at 3.88 Å", "energy_meV_per_magnetic_atom": 212}]}, "structure": {"cell": {"a": 3.88}, "sites": [["Fe", "3c", 0, 0.5, 0.5], ["Rh", "1a", 0, 0, 0], ["O", "1b", 0.5, 0.5, 0.5]], "relaxed_in": "r²SCAN", "starting_structure": "a calculated one from the Alexandria database"}, "ground_state": {"method": "r²SCAN", "program": "dft", "energy_above_hull_meV_per_atom": 392}, "notes_on_the_results": {"notes": ["By their coarse meshes of k-points, the list's energies can be several meV off.", "The polarisation is averaged over about 0.1 eV, and is negative since it favours the minority spin.", "The pairs that O bridges at over 140° are Fe–O–Fe at 3.88 Å (180°).", "This is the lowest state found from eight collinear starts. The list's distances and energies, per Fe, are from rougher runs with fewer k-points, on the structure relaxed from parallel spins. With the two compared states relaxed and with the full k-points, the best other state lies 121 meV per Fe higher. The list leaves out further states, from +173 up.", "The ground state leaves out spin–orbit coupling, which is strong on Rh, and can change or remove the moments, and with them the order and any gap."]}}